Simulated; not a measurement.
{"formula": "LaCo2", "space_group": "P6/mmm", "property": "optical response and colour of a metal", "method": {"name": "r²SCAN", "program": "dft", "known_error": "In our tests on 21 metals, its reflectance near 633 nm missed the measured one by 4 percentage points in the median, but by 19 to 28 in copper, TiN and AuAl₂, and in an earlier test by 38 in VN."}, "notes": ["The spectrum is that of independent particles, without local fields or spin–orbit coupling. The free electrons' damping isn't calculated, but taken as 0.1 eV. The transitions between bands are smeared by 0.1 eV, and their lifetimes, which would smooth peaks and dips, are left out.", "A reflectance is a flat surface's at normal incidence, and the colour is that of its mirror reflection in daylight. They and ε are means over polarisations. The film is free-standing and has that mean ε, and the sunlight is AM1.5G. The sphere is far smaller than the wavelength, and a value for a range is a mean over photon energy.", "These are the figures of the magnetic order that is given, and can change much with that order. The plasma energy and colour can be far off if the moments are false. r²SCAN misplaces the f levels of La, so the transitions from or to them are unreliable.", "The lowest plasmon is taken as the first energy at which ε₁ rises through zero with an ε₂ under 2, or under 5 if that zero is sharp. The strongest peak of energy loss can lie far higher. Over 8 eV ε₁ often grazes zero, so the plasmon can be many eV wide, and another zero could have counted. Its energy hasn't been tested against measurement.", "The remaining notes are on the crystal's structure and ground state.", "r²SCAN puts the magnetic metals Cr, Fe and Co too low in energy beside many of their compounds, so one that has been made can seem unstable, most of all where that element is among its competing phases.", "r²SCAN can give a metal moments that are too large, or that the real one lacks, and can choose the wrong order."], "structure": {"cell": {"a": 3.971, "c": 4.34}, "sites": [["La", "1a", 0, 0, 0], ["Co", "2d", "1/3", "2/3", 0.5]], "relaxed_in": "r²SCAN", "starting_structure": "a calculated one from the Alexandria database"}, "values": {"unscreened_plasma_energy_of_free_electrons_eV": 2.22, "least_unscreened_plasma_energy_over_polarisations_eV": 1.21, "polarisation_of_plasmon_and_onset": "across c", "lowest_plasmon_eV": 11.29, "interband_onset_eV": null, "reflectance_percent": {"450 nm": 56, "550 nm": 58, "633 nm": 60, "650 nm": 58}, "permittivity_at_633_nm": {"ε1": 9.6, "ε2": 35}, "interband_ε2": {"0.5 eV": 38, "0.75 eV": 31, "1 eV": 21, "1.25 eV": 31, "1.5 eV": 28, "2 eV": 36, "3 eV": 19, "5 eV": 5.8}, "colour_CIELAB": {"L*": 81, "a*": 1, "b*": 2, "C*": 2}, "sunlight_absorbed_by_an_opaque_piece_percent": 43, "daylight_through_a_10_nm_film_percent": 15, "width_of_hyperbolic_range_eV": 0.0, "absorption_of_a_small_sphere_in_water_um2_per_um3": {"400 to 700 nm": 11, "700 to 1350 nm": 3.6}, "mean_interband_ε2_from_800_to_2500_nm": 29}, "ground_state": {"method": "r²SCAN", "program": "dft", "energy_above_hull_meV_per_atom": 52, "magnetic_order": "antiferromagnetic"}, "notes_on_the_results": {"notes": ["The free electrons' plasma energy is 2.22 eV (2.6 across c and 1.2 along c). The plasmon is given for light polarised across c, where the crystal conducts best. That polarisation's ε₁ first rises through zero at 0.42 eV, but with an ε₂ of 60 that is too damped to count as a plasmon. The lowest zero that is sharp, or has little loss, is the plasmon at 11.29 eV.", "Up to 8 eV, the mean ε₂ of the transitions between bands has a local peak of 36 at 2.0 eV. For light polarised across c, the ε₂ of the transitions between bands is already over 1 at 0.3 eV, the lowest energy that is looked at, so no onset is given. A clear window, in which it stays under 1 just above the plasmon, is looked for only where the plasmon lies under 5 eV.", "The absorption of a small sphere of it in water has no strong, clear peak between 0.5 and 5 eV, but rises to 88 μm² per μm³ by 5 eV. The sphere's plasmon needs ε₁ near −3.5 and a small ε₂.", "From 2.19 eV to 2.55 eV, ε₁ is negative for one polarisation and positive for another, and that is the widest of several such stretches. But to count as hyperbolic it has to be larger in size than ε₂ in both, and no such range is 0.05 eV wide. Within that stretch it comes nearest at 2.26 eV, where ε is −3.9 + 28i across c and 2.5 + 18i along c."]}, "run_times": {"this_property": ["r²SCAN single point with independent-particle optics (6 atoms, 882 k-points, 125 bands, k·p interpolation between the k-points, spin-polarised): 3.2 min on 4 vCPUs (AMD EPYC)."]}}